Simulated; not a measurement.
{"series": "Guests making the same hops into vacancies of amorphous Ta₂N, in which only the guest changes", "guest": "Na", "host": "amorphous Ta₂N", "what": "One Na atom on a site of Ta, hopping into a vacancy of that site's element beside it. A real glass needn't diffuse by vacancies, which can close up, above all when it's warm.", "method": "Plane-wave PAW DFT in our DFT code, in neutral cells at the host's own lattice, with a Gaussian smearing of 0.1 eV and no vibrational terms. r²SCAN relaxed the atoms to about 0.025 eV/Å, and ran climbing-image elastic bands to 0.06, at the one k-point (¼, ¼, ¼) and without the program's default test that a top has only one unstable direction. Its energies are single points with a search for lower electronic states, on a shifted 2×2×2 mesh, with a smooth cutoff centred on 510 eV, and are extrapolated to no smearing. PBEsol and RPBE have the same structures, scaled to the host's volume in that functional, with no relaxation or search of their own, so a very low barrier can come out negative. They start from r²SCAN's state, or for a foreign guest from V to Ni afresh, with a moment on it.", "search": "The learned potential PET-MAD-S 1.6 tried 24 random vacancies, each with up to three of its nearest like atoms. 23 stayed open at both ends of a hop with a barrier, and each took its easiest such hop. r²SCAN ran 12 of them for the host's own atom, and these are among those that it confirmed. So they aren't a fair sample of all its sites, and probably favour that atom over a guest. A guest starts from that atom's band. The potential also relaxed three bowed paths for it, and r²SCAN ran the lowest that went another way, if that was about as low. Other neighbours' hops, and the vacancy's way back round the guest, weren't tried.", "definitions": "The substitution energy is that of exchanging a host atom for the guest, with both elements as reservoirs. It and the binding count from any lower state to which the host relaxed once its atom was put back (host_settled_by_eV). A vacancy's formation energy is against its own element too. The binding is positive where the guest makes the vacancy cheaper to form. The barrier is the path's top over its start. The activation over the host's own atom is the guest's barrier, less that atom's on the same hop and less the binding. An element's reference is its crystal, relaxed in each functional: body-centred cubic Na; body-centred cubic Ta. A rate is (kT/h) exp(−barrier/kT), with that prefactor assumed, for a guest that is already at the start. It ignores the hop back, and so is no rate of diffusion. Neighbours lie within 0.45 Å of the sum of the two covalent radii. Charges and volumes are Bader's, and are null where the program warned of unstable basins at or beside the guest, and for Be, whose charges proved erratic. Moments are Hirshfeld's, and in a host that is otherwise no magnet a small one on the cell alone may be an artefact. atoms_near lists those within 3.6 Å of the guest, by their x, y and z from it in Å. band is at the one k-point, and gives each image's distance of the guest from its start in Å, and its energy in eV. Of the other bands, an unfinished one was usually stopped as too high, so its top is no saddle, and one to no well ends under 0.05 eV below its top. band's_warnings are the program's own codes. estimated_change_at_a_relaxed_volume_eV comes from the pressures and the bulk modulus, and isn't included in any value.", "lab_check": "This sort of host hasn't been checked. In metallic glasses, changes between guests in the main method's mean activation over the host's own atom missed those in measured activation energies of diffusion by 105% of their size.", "known_errors": "Sites differ, and one guest's barriers in one host scatter by a median 60% of their mean. A missed path leaves a barrier too high. Twice as many bowed paths from another seed moved 48 barriers by a mean of 0.000 eV (0.0% of their mean size). Going from the one k-point to the mesh moved 1309 barriers of voids and vacancies by a mean of 0.05 eV (5% of their mean size), and a 3×3×3 mesh then moved 16 voids' barriers by a mean of 0.02 eV (1% of their mean size). VASP's r²SCAN, on the same structures, differed from 23 barriers by a mean of 0.005 eV (0.5% of their mean size). The test of a top's order left 13 voids' barriers unchanged, 12 of them in metallic glasses. Three more, in trial cells of nitrides, gave no comparison, as the repeat found a lower start. No larger cell was tried.", "the_host": {"cells": "3 periodic cells with no surface, chosen from four or five for a low energy and no strong Bragg peak, though so small a cell can be partly ordered or demixed. Learned potentials quenched them from the melt (NEP89, under 1 GPa, at about 600 K/ps; PET-MAD-S 1.6 at about 3000 K/ps), with springs to keep hot anions from pairing. The learned PET-MAD-S 1.6 annealed each briefly and kept whichever of 460 or more local disturbances, swaps of unlike atoms among them, lowered it, and r²SCAN relaxed it to about zero stress. Such a glass can still settle further, and a deposited film can be more porous, less pure or crystalline.", "atoms_in_a_cell": {"N": 36, "Ta": 72}, "in_r²SCAN_without_spin": {"density_g_cm3": 14.87, "one_cell's_rough_bulk_modulus_GPa": 240, "states_at_the_Fermi_level_per_eV_and_atom": 0.42, "mean_Bader_charges_e": {"N": -1.76, "Ta": 0.88}}}, "over_the_hops": {"on_Ta_sites": {"substitution_energy_eV": {"count": 4, "mean": {"r²SCAN": 1.85, "PBEsol": 2.2, "RPBE": 1.94}, "r²SCAN's_range": [1.44, 2.08], "r²SCAN's_standard_error": 0.15, "methods'_agreement_beyond_0.05_eV": {"on_each_member's_sign": {"agree": 4, "disagree": 0}, "on_each_pair's_order": {"agree": 3, "disagree": 1, "too_close_to_tell": 2}}}, "binding_to_the_vacancy_eV": null, "barrier_eV": {"count": 1, "mean": {"r²SCAN": 0.52, "PBEsol": 0.42, "RPBE": 0.35}, "methods'_agreement_beyond_0.05_eV": {"on_each_member's_sign": {"agree": 1, "disagree": 0}}}, "activation_over_the_host's_own_atom_eV": null}}, "hops": [{"hop": 1, "cell": 1, "between_sites_of": "Ta", "no_barrier": "From both sites the guest relaxed to within 1 Å of one place, so it makes no hop between them.", "no_binding": "The guest's places with and without the vacancy are 1.1 Å apart, so the difference between two sites might count as binding.", "doubts": ["At the start, the guest lies over 1 Å from its place in the hop of the host's own atom."], "substitution_energy_eV": {"r²SCAN": 1.83, "PBEsol": 2.41, "RPBE": 1.99}, "barrier_of_the_host's_own_atom_eV": {"r²SCAN": 0.29, "PBEsol": 0.47, "RPBE": 0.35}, "vacancy's_formation_energy_with_no_guest_eV": {"r²SCAN": 2.66, "PBEsol": 2.77, "RPBE": 2.37}, "in_r²SCAN": {"with_no_vacancy": {"distance_from_the_site_Å": 0.6, "neighbours": {"N": {"count": 4, "shortest_Å": 2.26, "mean_Å": 2.37}, "Ta": {"count": 10, "shortest_Å": 2.79, "mean_Å": 3.16}}, "charge_e": 0.8, "volume_Å³": 7.3, "moment_μB": 0.0}, "at_the_start": {"neighbours": {"N": {"count": 3, "shortest_Å": 2.27, "mean_Å": 2.39}, "Ta": {"count": 11, "shortest_Å": 2.7, "mean_Å": 3.33}}, "charge_e": 0.8, "volume_Å³": 7.8, "moment_μB": 0.0}}}, {"hop": 2, "cell": 1, "between_sites_of": "Ta", "no_barrier": "The guest hardly rests at its start, as its path rises by under 0.05 eV, on the band or in the single points.", "no_binding": "The pair falls from its start with hardly any barrier, so that is no resting place.", "substitution_energy_eV": {"r²SCAN": 2.08, "PBEsol": 2.45, "RPBE": 2.18}, "barrier_of_the_host's_own_atom_eV": {"r²SCAN": 1.17, "PBEsol": 1.09, "RPBE": 1.15}, "vacancy's_formation_energy_with_no_guest_eV": {"PBEsol": 1.79, "RPBE": 1.34}, "in_r²SCAN": {"with_no_vacancy": {"distance_from_the_site_Å": 0.2, "neighbours": {"N": {"count": 4, "shortest_Å": 2.19, "mean_Å": 2.29}, "Ta": {"count": 12, "shortest_Å": 2.67, "mean_Å": 3.14}}, "charge_e": 0.8, "volume_Å³": 6.5, "moment_μB": 0.0}, "at_the_start": {"neighbours": {"N": {"count": 4, "shortest_Å": 2.18, "mean_Å": 2.27}, "Ta": {"count": 11, "shortest_Å": 2.69, "mean_Å": 3.16}}, "charge_e": 0.8, "volume_Å³": 6.7, "moment_μB": 0.0, "atoms_near": "N 2.12 0.19 -0.48; N -1.57 1.50 -0.24; N -0.87 -0.11 2.17; N -1.70 -1.44 -0.80; Ta -1.60 -1.80 1.20; Ta 2.23 -1.79 -0.69; Ta -0.68 1.86 -2.19; Ta 2.61 0.53 1.48; Ta 1.99 2.04 -1.12; Ta -0.44 3.16 0.31; Ta -0.28 -2.90 -1.35; Ta -2.45 1.25 1.72; Ta -2.07 -0.57 -2.62; Ta 0.07 1.72 2.98; Ta 0.43 -1.39 3.29"}}}, {"hop": 3, "cell": 2, "between_sites_of": "Ta", "no_barrier": "From both sites the guest relaxed to within 1 Å of one place, so it makes no hop between them.", "no_binding": "The guest's places with and without the vacancy are 1.2 Å apart, so the difference between two sites might count as binding.", "substitution_energy_eV": {"r²SCAN": 2.05, "PBEsol": 2.2, "RPBE": 2.11}, "barrier_of_the_host's_own_atom_eV": {"r²SCAN": 0.72, "PBEsol": 0.58, "RPBE": 0.71}, "vacancy's_formation_energy_with_no_guest_eV": {"r²SCAN": 1.71, "PBEsol": 1.98, "RPBE": 1.4}, "in_r²SCAN": {"with_no_vacancy": {"distance_from_the_site_Å": 0.1, "neighbours": {"N": {"count": 3, "shortest_Å": 2.3, "mean_Å": 2.51}, "Ta": {"count": 9, "shortest_Å": 2.78, "mean_Å": 2.98}}, "charge_e": 0.73, "volume_Å³": 7.0, "moment_μB": 0.0}, "at_the_start": {"neighbours": {"N": {"count": 2, "shortest_Å": 2.44, "mean_Å": 2.46}, "Ta": {"count": 12, "shortest_Å": 3.03, "mean_Å": 3.43}}, "charge_e": 0.79, "volume_Å³": 8.5, "moment_μB": 0.0}}}, {"hop": 4, "cell": 3, "between_sites_of": "Ta", "no_binding": "Beside the vacancy the guest led to an arrangement that is lower for the host's own atom too, and that gain would count as binding.", "doubts": ["Some of these results are doubtful; see the notes after them."], "substitution_energy_eV": {"r²SCAN": 1.44, "PBEsol": 1.76, "RPBE": 1.47}, "barrier_of_the_host's_own_atom_eV": {"r²SCAN": 0.5, "PBEsol": 0.61, "RPBE": 0.48}, "vacancy's_formation_energy_with_no_guest_eV": {"PBEsol": 2.78, "RPBE": 2.59}, "log10_of_the_hop's_rate_per_s": {"100 °C": {"r²SCAN": 5.9, "PBEsol": 7.3, "RPBE": 8.1, "spread": 2.2}, "400 °C": {"r²SCAN": 9.2, "PBEsol": 10.0, "RPBE": 10.5, "spread": 1.3}}, "in_r²SCAN": {"with_no_vacancy": {"distance_from_the_site_Å": 0.1, "neighbours": {"N": {"count": 5, "shortest_Å": 2.24, "mean_Å": 2.26}, "Ta": {"count": 9, "shortest_Å": 2.83, "mean_Å": 3.09}}, "charge_e": 0.81, "volume_Å³": 6.4, "moment_μB": 0.0}, "at_the_start": {"neighbours": {"N": {"count": 5, "shortest_Å": 2.19, "mean_Å": 2.33}, "Ta": {"count": 8, "shortest_Å": 2.75, "mean_Å": 3.14}}, "charge_e": 0.82, "volume_Å³": 7.0, "moment_μB": 0.0, "atoms_near": "N -0.89 -1.98 0.31; N -1.85 1.23 0.23; N 2.12 -0.18 -0.81; N 0.98 2.11 0.15; N -0.79 -0.60 -2.43; Ta 2.43 0.86 0.96; Ta -2.77 -0.80 0.76; Ta 1.44 -1.15 -2.42; Ta -2.21 1.20 -1.89; Ta -0.83 -2.61 -1.59; Ta -0.66 3.14 -0.48; Ta -1.64 1.84 2.30; Ta 0.88 -3.19 0.92"}, "moving_most_across_the_top": "N, 3.8 Å from the guest", "at_the_end": {"neighbours": {"N": {"count": 1, "shortest_Å": 2.22, "mean_Å": 2.22}, "Ta": {"count": 10, "shortest_Å": 2.82, "mean_Å": 3.13}}, "charge_e": 0.75, "volume_Å³": 7.8, "moment_μB": 0.0}, "jump_Å": 2.05, "neighbours_left_behind": 8, "other_atoms_that_moved_over_1_Å": [], "band": [[0.0, 0.0], [0.7, 0.1], [1.4, 0.15], [2.1, 0.06], [2.1, 0.23], [2.0, 0.54], [2.0, 0.54]], "moved_with_spin": false, "rise_in_the_cell's_pressure_from_start_to_top_GPa": -0.34, "estimated_change_at_a_relaxed_volume_eV": {"barrier": 0.01}}, "notes_on_the_results": {"doubts": ["The motion across the top is chiefly that of other atoms, so the barrier of the hopping atom's own step may differ.", "The end lies under 0.05 eV below the top, on the band or in the single points, so the guest may fall straight back."]}}], "run_times": ["r²SCAN relaxations and elastic bands in our DFT code, for a hop into a vacancy, 6 runs (107 atoms): 40 to 114 s each on one H200.", "searches for lower electronic states, and single points in r²SCAN, PBEsol and RPBE, in our DFT code, 13 runs (107 to 108 atoms): 48 to 171 s each on one H200.", "a search for paths on the learned potential PET-MAD-S 1.6, 4 runs (107 atoms): 56 to 633 s each on 4 vCPUs (AMD EPYC).", "r²SCAN relaxations and elastic bands in our DFT code, for a hop into a vacancy, 2 runs (107 atoms): 391 to 471 s each on 16 vCPUs (AMD EPYC).", "r²SCAN relaxations in our DFT code, of a guest on the host's site, 4 runs (108 atoms): 390 to 615 s each on 8 vCPUs (AMD EPYC).", "searches for lower electronic states, and single points in r²SCAN, PBEsol and RPBE, in our DFT code (108 atoms): 2,166 s on 16 vCPUs (AMD EPYC).", "r²SCAN relaxation of an element's crystal in our DFT code, 2 runs (1 atoms): 8 to 11 s each on 8 vCPUs (AMD EPYC).", "PBEsol relaxation of an element's crystal in our DFT code, 2 runs (1 atoms): 6 to 8 s each on 8 vCPUs (AMD EPYC).", "RPBE relaxation of an element's crystal in our DFT code, 2 runs (1 atoms): 7 to 9 s each on 8 vCPUs (AMD EPYC).", "searches for lower electronic states, and single points in r²SCAN, PBEsol and RPBE, in our DFT code (108 atoms): 56 s on one H100."]}